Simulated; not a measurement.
{"formula": "Pt2GaSn", "space_group": "P-6m2", "property": "plasma frequency and Fermi velocity", "method": {"name": "r²SCAN", "program": "The DFT code and BoltzTraP2 26.3.1", "known_error": "In our tests on 28 metals, its plasma frequencies missed the measured ones by 13% in the median and were mostly too high, most of all in the magnets Fe and FeSn, at 1.7 and 2.6 times the measured."}, "notes": ["BoltzTraP2 interpolated the bands from 504 irreducible k-points. The sums over the Fermi surface are at 300 K, without spin–orbit coupling. The plasma frequency is Drude's, unscreened. All electrons are taken to have one mean free path λ, which isn't calculated. Correlations that make electrons heavier are left out."], "structure": {"cell": {"a": 3.974, "c": 5.47}, "sites": [["Pt", "2g", 0, 0, 0.2418], ["Ga", "1c", "1/3", "2/3", 0], ["Sn", "1f", "2/3", "1/3", 0.5]], "relaxed_in": "r²SCAN", "starting_structure": "a calculated one from the Open Quantum Materials Database"}, "values": {"plasma_frequency_eV": 7.59, "rms_fermi_velocity_1e5_m_per_s": 11.1, "resistivity_times_mean_free_path_1e-16_ohm_m2": 9.71, "lowest_plasma_frequency_eV": 5.77, "highest_plasma_frequency_eV": 8.35, "resistivity_times_mean_free_path_along_best_axis_1e-16_ohm_m2": 8.12, "resistivity_times_mean_free_path_along_worst_axis_1e-16_ohm_m2": 16.0}, "ground_state": {"method": "r²SCAN", "program": "dft", "energy_above_hull_meV_per_atom": 35, "magnetic_order": "none"}, "notes_on_the_results": {"notes": ["The plasma frequency is 8.35 eV in the ab plane and 5.77 along c, with a root mean square of 7.59. On their own k-mesh, these sums have 0.33 states per eV and atom at the Fermi level.", "The resistivity times λ is 8.12 × 10⁻¹⁶ Ω m² in the ab plane and 16.0 along c, with a harmonic mean of 9.71.", "The remaining notes are on the crystal's structure and ground state.", "Another structure of this formula, one from Alexandria in space group P2_1/m, lies 26 meV per atom below the crystal."]}, "run_times": {"this_property": ["r²SCAN single point with band energies, 5 runs (4 atoms, 700 k-points): from 13 s (bands at 504 k-points) to 17 s (bands at 320 k-points) on 4 vCPUs, summing to 75 s.", "BoltzTraP2, band interpolation and Boltzmann transport, 3 runs (4 atoms, 4 bands): from 9 s (95 irreducible k-points) to 11 s (504 irreducible k-points) on 4 vCPUs (AMD EPYC), summing to 29 s.", "Together these used 6.9 vCPU-minutes."]}}